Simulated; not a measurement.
{"series": "Loss of CO from MCp(CO)2(NO) as a neutral molecule, in the gas", "what_changes": "the central atom, M", "about": "These values are gathered from the members' own records, and the series may have further members that aren't given here. A pair of members is compared in the methods that have both. The methods disagree on it if two put it in opposite orders, each by more than any stated margin, and it's otherwise too close to tell if one is within that margin. Signs are counted likewise. A percentage is null where the mean size is within the margin. Agreement between methods doesn't show that they're right.", "quantities": [{"quantity": "the reaction's enthalpy at 298 K, in kJ/mol", "methods_and_checks": ["Single points, in Gaussian bases, on PBE0-D3(BJ) structures, with shared vibrational and spin–orbit terms. CCSD(T) is in a triple-zeta basis, with MP2's correction to quadruple zeta. A member may never have been made. The check that follows covers only the members that are marked as within it. On 25 measured binding enthalpies of neutral ligands (mostly CO on transition metals, and amines and ethers on group 13), ωB97M-V is off by a mean of 13 kJ/mol (12%), and misses the marks that were set beforehand."], "members": [{"member": "CrCp(CO)2(NO)", "note": "It's within the check. ωB97M-V's reaction energy is 56 kJ/mol below CCSD(T)'s 182 (both electronic), so the main value is unsure. In ωB97M-V, CrCp(CO)(NO) is a mixture of spins (⟨S²⟩ is 2.72, against 2.00 for a pure triplet), and its energy isn't corrected for that. The methods disagree on the spin of CrCp(CO)(NO): the broken-symmetry singlet (a mixture of spins, with ⟨S²⟩ = 0.80 in ωB97M-V) is lower in ωB97M(2). Every value is for the triplet. CCSD(T) is unsure for CrCp(CO)2(NO), whose T1 diagnostic is 0.055. CCSD(T) is unsure for CrCp(CO)(NO), whose T1 diagnostic is 0.067. Its own record has more doubts. ", "ωB97M-V": 115.2, "PBE0-D3(BJ)": 149.1, "r²SCAN-D4": 203.2, "ωB97M(2)": 306.4, "CCSD(T)": 171.7}, {"member": "MoCp(CO)2(NO)", "note": "It's within the check. In ωB97M-V the triplet of MoCp(CO)(NO) is only 19 kJ/mol higher, which is too little to be sure of its spin.", "ωB97M-V": 199.1, "PBE0-D3(BJ)": 228.6, "r²SCAN-D4": 237.9, "ωB97M(2)": 210.8, "CCSD(T)": 205.2}, {"member": "WCp(CO)2(NO)", "note": "It's within the check. In ωB97M-V the triplet of WCp(CO)(NO) is only 2 kJ/mol higher, which is too little to be sure of its spin.", "ωB97M-V": 242.4, "PBE0-D3(BJ)": 272.0, "r²SCAN-D4": 281.5, "ωB97M(2)": 254.0, "CCSD(T)": 240.3}], "agreement": {"margin": 4.0, "all methods": {"on_each_member's_sign": {"agree": 3, "disagree": 0}, "on_each_pair's_order": {"agree": 1, "disagree": 2}}, "PBE0-D3(BJ) against ωB97M-V": {"on_each_member's_sign": {"agree": 3, "disagree": 0}, "on_each_pair's_order": {"agree": 3, "disagree": 0}, "mean_difference": 31.0, "mean_absolute_difference_as_percent_of_the_mean_size": 16.7, "mean_absolute_difference_in_changes_between_members_as_percent_of_their_mean_size": 3.5}, "r²SCAN-D4 against ωB97M-V": {"on_each_member's_sign": {"agree": 3, "disagree": 0}, "on_each_pair's_order": {"agree": 3, "disagree": 0}, "mean_difference": 55.3, "mean_absolute_difference_as_percent_of_the_mean_size": 29.8, "mean_absolute_difference_in_changes_between_members_as_percent_of_their_mean_size": 38.7}, "ωB97M(2) against ωB97M-V": {"on_each_member's_sign": {"agree": 3, "disagree": 0}, "on_each_pair's_order": {"agree": 1, "disagree": 2}, "mean_difference": 71.5, "mean_absolute_difference_as_percent_of_the_mean_size": 38.5, "mean_absolute_difference_in_changes_between_members_as_percent_of_their_mean_size": 141.2}, "CCSD(T) against ωB97M-V": {"on_each_member's_sign": {"agree": 3, "disagree": 0}, "on_each_pair's_order": {"agree": 3, "disagree": 0}, "mean_difference": 20.2, "mean_absolute_difference_as_percent_of_the_mean_size": 11.6, "mean_absolute_difference_in_changes_between_members_as_percent_of_their_mean_size": 46.1}}}, {"quantity": "the length of the bond that breaks, in Å", "methods_and_checks": ["Relaxed in PBE0-D3(BJ), in the DFT code. On 33 measured gas-phase bond lengths, PBE0-D3(BJ) is off by a mean of 0.009 Å (0.5%), and passes the marks that were set beforehand."], "members": [{"member": "CrCp(CO)2(NO)", "PBE0-D3(BJ)": 1.843}, {"member": "MoCp(CO)2(NO)", "PBE0-D3(BJ)": 1.978}, {"member": "WCp(CO)2(NO)", "PBE0-D3(BJ)": 1.973}]}]}